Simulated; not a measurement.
{"formula": "FeNi3", "space_group": "I4/mmm", "property": "relaxed structure and formation energy", "method": {"name": "r²SCAN", "program": "dft", "known_error": "On magnetic metals in our tests, it missed measured formation enthalpies by 0.08 eV per atom and volumes by 2% on average. Its competing phases and elements may have used one too. Put on one zero, their energies agreed within 0.13 meV per atom in nine of ten, but about one magnetic run in fifty ended in another state."}, "notes": ["A learned potential took the relaxation's first steps, and DFT finished it. No distortion of lower symmetry was looked for, except any that an order of spins or orbitals brings, so the crystal may be unstable against one.", "The hull is built from a list of measured and predicted phases of these elements, in the same method. Most of those were relaxed by a learned potential and then loosely by DFT, which in a few left the potential's cell as it was.", "In our tests the cohesive energies of 22 transition metals missed by 0.4 eV per atom on average, and a compound carries its elements' errors in proportion.", "The states at the Fermi level are averaged over about 0.1 eV.", "A label such as Ni1 counts that element's sites, in the structure's order.", "The formation energy is relative to ferromagnetic bcc Fe and ferromagnetic fcc Ni.", "The relaxed crystal is itself among the listed phases, one from the Materials Project.", "r²SCAN puts the magnetic metals Cr, Fe and Co too low in energy beside many of their compounds, so one that has been made can seem unstable, most of all where that element is among its competing phases. In our tests, the formation energies of CoSb, Co₂P, Zr₂Co, HfCo₂, FeGe, FeSi and Cr₃Si lay about 0.1 to 0.2 eV per atom above measured ones, but those of Pt's alloys with Cr or Fe (CrPt₃, FePt, FePt₃ and Fe₃Pt) lay about as far below.", "r²SCAN can give a metal moments that are too large, or that the real one lacks, and can choose the wrong order."], "structure": {"cell": {"a": 3.514, "c": 7.02}, "sites": [["Fe", "2a", 0, 0, 0], ["Ni", "2b", 0, 0, 0.5], ["Ni", "4d", 0, 0.5, 0.25]], "relaxed_in": "r²SCAN", "before_relaxation": {"source": "a calculated one from the Materials Project", "space_group": "I4/mmm", "cell": {"a": 3.534, "c": 7.079}, "sites": [["Fe", "2a", 0, 0, 0], ["Ni", "2b", 0, 0, 0.5], ["Ni", "4d", 0, 0.5, 0.25]]}}, "values": {"formation_energy_eV_per_atom": -0.098, "energy_above_hull_meV_per_atom": 32, "cohesive_energy_eV_per_atom": 4.75, "band_gap_eV": 0.0, "states_at_fermi_level_per_eV_per_atom": 0.98, "unenhanced_sommerfeld_coefficient_mJ_per_K2_per_mol_of_atoms": 2.31, "density_g_per_cm3": 8.88, "volume_Å3_per_atom": 10.84, "magnetic_order": "ferromagnetic", "kind_of_order_is_decided_in_this_method": true, "net_moment_μB_per_formula_unit": 5.08, "dimensions_of_bonding": 3, "is_polar": false, "nearest_neighbours_Å": {"Fe–Ni": 2.48, "Ni–Ni": 2.48}, "neighbours": {"Fe": "12 Ni at 2.48 Å [cuboctahedron]", "Ni1": "8 Ni at 2.48 Å and 4 Fe at 2.48 Å [cuboctahedron]", "Ni2": "4 Fe at 2.48 Å and 8 Ni at 2.48 Å [cuboctahedron]"}, "shortest_distances_of_other_pairs_Å": {"Fe–Fe": 3.51}, "lowest_mixture_of_other_formulas": [{"formula": "Fe3Ni7", "space_group": "C2/m", "share_of_atoms": 0.625, "formation_energy_eV_per_atom": -0.11, "structure_is_from": "Alexandria"}, {"formula": "FeNi5", "space_group": "Cmmm", "share_of_atoms": 0.375, "formation_energy_eV_per_atom": -0.085, "structure_is_from": "Alexandria"}], "energy_above_that_mixture_meV_per_atom": 3}, "measured": ["Measured on Ni3Fe (Pm-3m): saturation moment per atom 1.183 μB (magnetic induction).", "Measured on Ni3Fe (Cu3Au type, Pm-3m): saturation moment per atom 1.2 μB (ordered, approximate).", "Measured on FeNi3 (Pm-3m): volume 11.14 Å³/atom (diffraction)."], "notes_on_the_results": {"notes": ["The crystal lies 32 meV per atom above another structure of this formula, a measured one (COD 9013941) in space group Pm-3m. That structure has a formation energy of −0.130 eV per atom and 10.8 Å³ per atom, and is listed with 4 atoms in its primitive cell. On its own mesh of k-points, that structure's gap is zero in r²SCAN."]}, "run_times": {"relaxation_and_ground_state": ["The learned potential PET-OMat, first guess at the structure, which DFT may not use (4 atoms): 7 s on 4 vCPUs (Intel Xeon).", "r²SCAN single point, 9 runs: from 5 s (4 atoms, 200 k-points, spin-polarised) to 42 s (16 atoms, 243 k-points, spin-polarised, light settings) on 4 vCPUs, summing to 2.7 min.", "r²SCAN single point, 3 runs (spin-polarised, light settings): from 11 s (8 atoms, 512 k-points) to 21 s (16 atoms, 256 k-points) on 16 vCPUs (AMD EPYC), summing to 45 s.", "r²SCAN relaxation (4 atoms, 864 k-points, spin-polarised, 7 steps): 15 s on 4 vCPUs (AMD EPYC).", "r²SCAN relaxation, 3 runs (spin-polarised): from 10 s (8 atoms, 432 k-points, 5 steps) to 17 s (8 atoms, 432 k-points, 7 steps) on 16 vCPUs (AMD EPYC), summing to 42 s.", "r²SCAN single point (4 atoms, 972 k-points, spin-polarised, light settings): 21 s on 4 vCPUs (AMD EPYC).", "r²SCAN single point with band energies (4 atoms, 4,800 k-points, bands at 399 k-points, spin-polarised): 11 s on 16 vCPUs (AMD EPYC).", "Together these used 40 vCPU-minutes."]}}